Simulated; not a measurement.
{"formula": "KBS2O8", "space_group": "P4/ncc", "property": "spin–orbit splittings at the band edges", "method": {"name": "r²SCAN with spin–orbit coupling", "program": "dft", "known_error": "In our tests on 11 semiconductors with no atom heavier than tellurium, r²SCAN's split-off energies were typically 5% under the measured ones (in Carrier and Wei, arXiv:cond-mat/0403409), while its gaps are usually too narrow, and its spin splittings have had only one test against measurement (Sakano et al., arXiv:1205.3005)."}, "notes": ["The bands, and so the gap, were made self-consistent with spin–orbit coupling, with no atom moved.", "The crystal has an inversion, which with time reversal keeps every level twofold, so no band's spins are split.", "The remaining notes are on the crystal's structure and ground state.", "The gap in r²SCAN is typically 20 to 30% too narrow, by our tests."], "structure": {"origin_choice": 2, "cell": {"a": 9.002, "c": 7.438}, "sites": [["K", "4c", 0.25, 0.25, 0.0654], ["B", "4b", 0.75, 0.25, 0], ["S", "8f", 0.0944, 0.9056, 0.25], ["O", "16g", 0.049, 0.1217, 0.8257], ["O", "16g", 0.118, 0.7188, 0.8905]], "relaxed_in": "r²SCAN", "starting_structure": "a calculated one from the Materials Project"}, "values": {"r²SCAN_gap_without_the_coupling_eV": 7.29, "r²SCAN_gap_with_the_coupling_eV": 7.29, "valence_top_at": "Γ", "conduction_bottom_at": "Γ", "valence_spin_splitting_meV": 0, "valence_spin_splitting_coefficient_α_eV_Å": 0, "conduction_spin_splitting_meV": 0, "conduction_spin_splitting_coefficient_α_eV_Å": 0}, "ground_state": {"method": "r²SCAN", "program": "dft", "energy_above_hull_meV_per_atom": 0, "magnetic_order": "none"}, "notes_on_the_results": {"notes": ["Without the coupling, neither edge is a threefold level that lies clear of the other bands, so no split-off energy is given."]}, "run_times": {"this_property": ["r²SCAN+SOC single point with band energies (48 atoms, 3×3×3 k-mesh, with a search for the band edges over many further k-points): 45 s on 16 vCPUs (AMD EPYC)."]}}